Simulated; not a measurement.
{"material": "A free film of polar orthorhombic (Pca2₁) HfO2 with (010) faces, 6 layers of cations thick, at its crystal's own lattice, with 2 × (O added as a peroxide) on each face of the cell", "series": ["A free film of polar orthorhombic (Pca2₁) HfO2 with (010) faces, 6 layers of cations thick, at its crystal's own lattice, with both faces ended alike. What changes is the ending.", "A free film of HfO2 with faces that come from the fluorite cube's {100}, 6 layers of cations thick, at its crystal's own lattice, with 2 × (O added as a peroxide) on each face of the cell. What changes is the phase and its face.", "A free film of polar orthorhombic (Pca2₁) HfO2 with (010) faces, 6 layers of cations thick, at its crystal's own lattice, with n × (O added as a peroxide) on each face of the cell. What changes is the number n.", "A free film of a compound in the phase polar orthorhombic (Pca2₁) with (010) faces, 6 layers of cations thick, at its crystal's own lattice, with 2 × (O added as a peroxide) on each face of the cell. What changes is the compound."], "method": "Plane-wave PAW DFT in VASP 6.6.1, with static nuclei and a 600 eV cutoff, on a neutral periodic film of Hf12O28 with 14 Å of vacuum and a dipole correction. It was cut from the crystal's r²SCAN+rVV10 structure (indexed on a cell of 5.225, 5.015 and 5.038 Å at 90.0°, 90.0° and 90.0°), with a face of 5.038 × 5.225 Å at 90.0°. Energies are on a 2×2 k-mesh that is shifted off Γ. Levels are on a 2×2 one with Γ, which can miss a band's edge, and so are HSE06's energies, as differences from r²SCAN+rVV10's. One-shot HSE06 is HSE06's energy and levels on r²SCAN+rVV10's orbitals, without self-consistency. There is no vibrational energy, substrate or electrode. The learned potential PET-MAD, with an electrostatic term of ours, relaxed 571 arrangements of a face on 2 cuts of the crystal, with the inside held, and then 53 whole films. It also relaxed 2 starts made from the forms that like films take at another thickness or strain, in a smaller cell or in a like compound. With steps from PET-MAD, r²SCAN+rVV10 relaxed 2 structures, and this is the lowest that keeps the phase. The others ended +0.12 eV from it. No larger cell was searched, and no other phase unless this film or a like one fell into it. Every atom was free, with no symmetry. The other functionals' values are single points on that structure and on its crystal's. By our own marks, a film keeps its phase if at most a twentieth of its middle layers' bonds break, as few are new, and as vectors they lie within 0.35 Å of the crystal's on average. A bond that moves by over 1.2 Å counts as broken.", "known_errors": ["We have no measured energy for this sort of ending.", "The crystals' ionisation energies in HSE06, one-shot or self-consistent, against 9 from photoemission on oxides and GaN: 7% off on average (our mark is 10%), and 3 are too large in size; the changes between them are 71% off (mark 50%), and 24 of 27 go the right way. This missed our marks.", "A search with twice the effort, from another seed, found a lower form, by over 0.02 J/m², in 3 of 34 films with an ending or moved ions that keep their phase. The largest gain was 0.09 J/m², or 8% of their mean surface energy.", "The records give the forms so found, but a film with no such start may have missed as much.", "In PBEsol, Quantum ESPRESSO's energies for each area differ from VASP's by 1.1% on average, in 82 of our bare films.", "On average over the 348 of our bare HfO2 films that had both, one-shot HSE06 differs from self-consistent HSE06 by 0.3% in the energy for each area, +0.05 eV (+0.6%) in the ionisation energy and +0.13 eV (+2.5%) in the gap.", "Another code, our DFT code, with its own PAW files, puts the polar, antipolar and tetragonal crystals' r²SCAN+rVV10 energies over the monoclinic's within 2.1 meV per cation of VASP's, and within 3.5%."], "doubts": ["Some of these results are doubtful; see the notes after them."], "thickness_at_the_crystal's_density_nm": 1.5, "r²SCAN+rVV10_phase": "Of the 40 bonds that its middle has as cut, it has broken 0, and it has made 0 new. As vectors they lie 0.04 Å from the crystal's. The coordination there is 6.8. So it keeps its phase.", "energies": {"about": "The film's energy over that of its crystal and the gases, for the area of its two faces, so it's their mean. The cell takes up 2 O2, as free molecules at 0 K.", "surface_energy_J_per_m2": {"r²SCAN+rVV10": 2.363, "r²SCAN": 2.241, "PBEsol": 1.966, "LDA": 1.848, "one-shot HSE06": 2.287, "HSE06": 2.275, "spread_as_percent_of_the_main_value": 22}, "the_compound's_usual_phase": "monoclinic (P2₁/c)", "the_film's_energy_over_that_phase's_crystal_and_the_gases_meV_per_cation": {"r²SCAN+rVV10": 691.7, "r²SCAN": 675.3, "PBEsol": 598.2, "LDA": 554.5, "one-shot HSE06": 698.0, "HSE06": 695.3}, "its_own_crystal's_part_of_that_meV_per_cation": {"r²SCAN+rVV10": 44.8, "r²SCAN": 61.7, "PBEsol": 60.0, "LDA": 48.6, "one-shot HSE06": 71.9, "HSE06": 72.4}, "coverage": "7.60 × (O added as a peroxide) per nm²", "energy_of_the_change_from_the_bare_film_eV": {"for": "each (O added as a peroxide)", "r²SCAN+rVV10": 0.027, "r²SCAN": 0.132, "PBEsol": 0.041, "LDA": -0.233, "one-shot HSE06": 0.29, "HSE06": 0.285, "methods_agree_on_the_sign": "no"}}, "r²SCAN+rVV10_stress": {"about": "The film's stress beyond its crystal's, as the mean of its two faces. It's positive where a face would shrink, and x is along the cell's first axis."}, "r²SCAN+rVV10_polarisation": {"cations'_mean_shift_against_the_anions_along_x_y_and_the_normal_A": {"in_the_crystal": [-0.287, 0.0, 0.0], "in_the_film's_middle": [-0.28, -0.002, 0.002]}, "about_that_shift": "The film's is the crystal's, plus the mean change in each middle cation's offset from the centre of the 8 anions that are its nearest in the unstrained crystal.", "that_shift_in_the_middle_along_the_crystal's_as_percent_of_it": 97}, "levels_eV": {"about_the_edges": "Against the vacuum beside each face. The film's own edges are its last filled and first empty levels, wherever in the film they lie. The crystal's edges are those of the bulk, placed by the mean potential at the middle layers' cations, so they leave out surface states and confinement.", "the_film's_own_edges": {"r²SCAN+rVV10": {"top": {"ionisation_energy": 8.03, "electron_affinity": 5.01}, "bottom": {"ionisation_energy": 6.74, "electron_affinity": 3.72}, "gap": 3.02}, "one-shot HSE06": {"top": {"ionisation_energy": 8.81, "electron_affinity": 4.39}, "bottom": {"ionisation_energy": 7.52, "electron_affinity": 3.09}, "gap": 4.43}, "HSE06": {"top": {"ionisation_energy": 8.85, "electron_affinity": 4.6}, "bottom": {"ionisation_energy": 7.41, "electron_affinity": 3.16}, "gap": 4.25}}, "the_crystal's_edges": {"r²SCAN+rVV10": {"top": {"ionisation_energy": 9.55, "electron_affinity": 4.54}, "bottom": {"ionisation_energy": 8.25, "electron_affinity": 3.25}, "gap": 5.01}, "one-shot HSE06": {"top": {"ionisation_energy": 10.31, "electron_affinity": 4.03}, "bottom": {"ionisation_energy": 9.01, "electron_affinity": 2.74}, "gap": 6.27}, "HSE06": {"top": {"ionisation_energy": 10.47, "electron_affinity": 4.29}, "bottom": {"ionisation_energy": 9.03, "electron_affinity": 2.85}, "gap": 6.18}}, "change_in_the_crystal's_ionisation_energy_from_the_bare_film_as_the_faces'_mean": {"r²SCAN+rVV10": 1.05, "one-shot HSE06": 1.05, "HSE06": 1.15, "methods_agree_on_the_sign": "yes"}, "a_triplet's_energy_over_this_state_in_r²SCAN+rVV10": "about 2.9. "}, "r²SCAN+rVV10_structure": {"about": "Coordinations are Hoppe's effective ones, with their weighted bond lengths. An anion's charge is Bader's, with its hydrogens'. A face's anions are those down to 1.2 Å under its outer layer of cations.", "space_group_within_0.05_A": "P1", "its_cut_leaves_two_like_faces": true, "the_crystal": {"coordination": 6.8, "bond_A": 2.131, "bader_charge_e": 2.66, "anions": ["4 O on 3 cations at 2.10 Å, -1.32 e", "4 O on 4 cations at 2.17 Å, -1.34 e"]}, "layers_of_cations_from_the_top": {"coordination": [6.5, 6.7, 6.8, 6.8, 6.5, 7.4], "bond_A": [2.101, 2.128, 2.13, 2.126, 2.118, 2.224], "bader_charge_e": [2.58, 2.66, 2.66, 2.66, 2.66, 2.66]}, "spacings_between_them_A": [2.341, 2.684, 2.335, 2.674, 2.424], "their_changes_from_the_crystal's_percent": [0.6, -0.1, 0.3, -0.5, 4.1], "each_face's_anions_and_any_foreign_ones_inside": {"top": ["3 O on 4 cations at 2.17 Å, -1.33 e", "2 O of a peroxide on 1 cation at 1.96 Å, -0.59 e", "2 O of a peroxide on 2 cations at 2.13 Å, -0.65 e"], "bottom": ["2 O on 4 cations at 2.17 Å, -1.29 e", "4 O of a peroxide on 2 cations at 2.32 Å, -0.69 e"]}, "cell_A": [[5.038, 0.0, 0.0], [0.0, 5.225, 0.0], [0.0, 0.0, 29.0]], "fractional_positions": {"O": "0.8774 0.1532 0.7580; 0.0544 0.3617 0.7563; 0.5824 0.6559 0.7430; 0.3698 0.8577 0.7397; 0.4966 0.2577 0.6730; 0.9932 0.2243 0.6690; 0.9871 0.7355 0.6661; 0.4897 0.7432 0.6518; 0.6050 0.1339 0.5907; 0.1131 0.3713 0.5906; 0.1012 0.8636 0.5671; 0.6155 0.6269 0.5638; 0.9965 0.2331 0.4985; 0.4954 0.2646 0.4980; 0.9968 0.7340 0.4849; 0.4954 0.7673 0.4843; 0.0976 0.3623 0.4162; 0.5978 0.1388 0.4160; 0.6078 0.6344 0.3933; 0.1076 0.8654 0.3931; 0.9937 0.2214 0.3209; 0.4936 0.2779 0.3209; 0.5026 0.7880 0.3143; 0.0028 0.7110 0.3143; 0.8487 0.9121 0.2423; 0.3488 0.5870 0.2423; 0.6408 0.1136 0.2420; 0.1409 0.3854 0.2420", "Hf": "0.2503 0.5164 0.7055; 0.7258 0.9731 0.7046; 0.2449 0.0260 0.6246; 0.7492 0.4655 0.6240; 0.7444 0.9664 0.5318; 0.2475 0.5304 0.5317; 0.7450 0.4690 0.4513; 0.2442 0.0312 0.4511; 0.2550 0.5251 0.3590; 0.7546 0.9744 0.3590; 0.2382 0.0095 0.2754; 0.7383 0.4896 0.2754"}}, "notes_on_the_results": {"doubts": ["The bare film that its change counts from is only metastable, 0.44 J/m² over one that has left the phase, in r²SCAN+rVV10."]}, "run_times": ["a crystal's r²SCAN+rVV10 relaxation in VASP, with steps from PET-MAD (12 atoms): 430 s on 8 vCPUs (AMD EPYC).", "a search of the faces with the learned potential PET-MAD, 7 runs (36 to 40 atoms): 116 to 389 s each on 16 vCPUs (AMD EPYC, Intel Xeon).", "a film's r²SCAN+rVV10 relaxation in VASP, with steps from PET-MAD, 12 runs (36 to 40 atoms): 285 to 844 s each on 16 vCPUs (AMD EPYC, Intel Xeon).", "relaxations with the learned potential PET-MAD, 10 runs (36 to 40 atoms): 23 to 92 s each on 8 vCPUs (AMD EPYC, Intel Xeon).", "a film's single points in VASP, in r²SCAN+rVV10, r²SCAN, PBEsol and the LDA, with Bader's charges by critic2, 2 runs (36 to 40 atoms): 494 to 573 s each on 16 vCPUs (AMD EPYC).", "a film's r²SCAN+rVV10 single point in VASP, as a triplet, 2 runs (36 to 40 atoms): 1,358 to 1,365 s each on 16 vCPUs (AMD EPYC).", "a film's one-shot HSE06 single point in VASP, after one in r²SCAN+rVV10, 2 runs (36 to 40 atoms): 344 to 464 s each on 16 vCPUs (AMD EPYC).", "a film's HSE06 single point in VASP, after one in r²SCAN+rVV10, 2 runs (36 to 40 atoms): 1,395 to 2,123 s each on 32 vCPUs (AMD EPYC, Intel Xeon).", "a crystal's single points in VASP, in r²SCAN+rVV10, r²SCAN, PBEsol and the LDA, with Bader's charges by critic2, 2 runs (12 atoms): 212 to 257 s each on 8 vCPUs (AMD EPYC).", "a crystal's one-shot HSE06 single point in VASP, after one in r²SCAN+rVV10, 3 runs (12 atoms): 124 to 157 s each on 8 vCPUs (AMD EPYC).", "a crystal's HSE06 single point in VASP, after one in r²SCAN+rVV10 (12 atoms): 361 s on 16 vCPUs (AMD EPYC).", "a crystal's HSE06 single point in VASP, after one in r²SCAN+rVV10, 2 runs (12 atoms): 583 to 599 s each on 32 vCPUs (AMD EPYC).", "a crystal's r²SCAN+rVV10 relaxation in VASP, with steps from PET-MAD (12 atoms): 473 s on 16 vCPUs (AMD EPYC).", "a crystal's single points in VASP, in r²SCAN+rVV10, r²SCAN, PBEsol and the LDA, with Bader's charges by critic2 (12 atoms): 176 s on 16 vCPUs (AMD EPYC).", "a molecule's r²SCAN+rVV10 relaxation in VASP, with steps from PET-MAD, and its single points in the other functionals (2 atoms): 832 s on 16 vCPUs (AMD EPYC)."]}